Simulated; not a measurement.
{"formula": "Ru2ZrGa", "space_group": "P4/mmm", "property": "electric field gradients and quadrupole couplings", "method": {"name": "r²SCAN", "program": "dft", "known_error": "In our tests on 74 crystals, 83 quadrupole couplings of various elements lay typically 10% from the measured ones, and within 25% four times in five, though small ones can be far off."}, "notes": ["The gradients are for atoms at rest. Vzz is the tensor's principal value of largest size. A coupling is the size of eQVzz/h, for the isotope's tabulated quadrupole moment Q (Stone, IAEA, INDC(NDS)-0833, 2021)."], "caution": "Some of these results are doubtful; see the notes after them.", "structure": {"cell": {"a": 3.181, "c": 6.097}, "sites": [["Ru", "2g", 0, 0, 0.2675], ["Zr", "1c", 0.5, 0.5, 0], ["Ga", "1d", 0.5, 0.5, 0.5]], "relaxed_in": "r²SCAN", "starting_structure": "a calculated one from the Open Quantum Materials Database"}, "values": {"sites": {"Ru": {"Vzz_1e21_V_per_m2": -4.75, "asymmetry": 0.0, "isotope": "101Ru", "quadrupole_coupling_size_MHz": 52.9, "highest_NQR_line_MHz": 15.9}, "Zr": {"Vzz_1e21_V_per_m2": 0.44, "asymmetry": 0.0, "isotope": "91Zr", "quadrupole_coupling_size_MHz": 1.86, "highest_NQR_line_MHz": 0.557}, "Ga": {"Vzz_1e21_V_per_m2": -3.95, "asymmetry": 0.0, "Vzz_axis": "along c", "isotope": "69Ga", "quadrupole_coupling_size_MHz": 16.3, "highest_NQR_line_MHz": 8.17}}}, "ground_state": {"method": "r²SCAN", "program": "dft", "energy_above_hull_meV_per_atom": 35, "magnetic_order": "none"}, "notes_on_the_results": {"notes": ["By Löwdin's projections, Ga's p orbital along the axis of Vzz holds 0.85 electrons, and the two across it 0.71 each on average. These counts move charge from anions to cations, so they compare only between sites with like neighbours, and to about 0.03 electron. In our tests an imbalance of under 0.2 electron followed the gradient poorly.", "At Ru and Zr, a coarser mesh of k-points may change the gradient by up to a quarter, or by 0.04 × 10²¹ V/m² where it is small.", "The remaining notes are on the crystal's structure and ground state.", "Another structure of this formula, one from the Materials Project in space group Fm-3m, lies 30 meV per atom below the crystal."]}, "run_times": {"this_property": ["r²SCAN single point with electric field gradients (4 atoms, 16,250 k-points): 9 s on 16 vCPUs (AMD EPYC).", "r²SCAN single point with electric field gradients (4 atoms, 6,084 k-points): 18 s on 4 vCPUs (AMD EPYC).", "r²SCAN single point (4 atoms, 3,388 k-points): 18 s on 4 vCPUs (AMD EPYC).", "Together these used 4.8 vCPU-minutes."]}}